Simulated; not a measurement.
{"formula": "K2Ce2SnSe6", "space_group": "C2/m", "property": "Bader charges", "method": {"name": "r²SCAN+rVV10, with Bader's analysis of the density", "program": "our DFT code", "known_error": "In our tests on over 100 crystals, our DFT code's and VASP's mean charges of an element differed by 0.01 e in the median, and by about 0.3 e at most, in perchlorates, where our DFT code's match a calculation with all the electrons."}, "notes": ["A Bader charge is not an oxidation state: in a salt it's usually smaller, and in an alloy it also counts how the atoms share the space.", "Our own script averages the atoms' charges, and gives any maximum of the density on a bond between two like atoms of a non-metal or metalloid to those atoms.", "The values leave out spin–orbit coupling.", "The remaining notes are on the crystal's structure and ground state.", "r²SCAN leaves the 4f electron of trivalent Ce at the Fermi level, which can make an insulator a metal. A partly filled 4f shell has several states in r²SCAN, and a calculation can end in one that is up to 0.1 eV per atom above the lowest."], "caution": "The crystal's structure or ground state is in some doubt; see the notes after the results.", "structure": {"cell": {"a": 7.361, "b": 12.771, "c": 7.887, "beta": 107.21}, "sites": [["K", "4g", 0, 0.1613, 0], ["Ce", "4h", 0, 0.3341, 0.5], ["Sn", "2c", 0, 0, 0.5], ["Se", "4i", 0.2788, 0, 0.2948], ["Se", "8j", 0.2365, 0.173, 0.7037]], "relaxed_in": "r²SCAN+rVV10", "starting_structure": "a calculated one from the Alexandria database"}, "values": {"mean_charges_e": {"K": 0.81, "Ce": 1.84, "Sn": 0.99, "Se": -1.05}, "mean_basin_volumes_Å3": {"K": 22.4, "Ce": 19.8, "Sn": 23.5, "Se": 39.6}}, "ground_state": {"method": "r²SCAN+rVV10", "program": "our DFT code", "energy_above_hull_meV_per_atom": 75, "magnetic_order": "none"}, "notes_on_the_results": {"notes": ["The basins leave out 3% of the cell, where the density is under 0.001 electrons per bohr³.", "The remaining notes are on the crystal's structure and ground state.", "In r²SCAN+rVV10, a gap as narrow as this crystal's is often half the real one, or less.", "Its Ce comes out tetravalent, with no moment, which is doubtful in a compound without N, O, F or Cl: in our tests Ce was trivalent in all 30 such compounds that had a gap and a measured structure, though most of their formulas ask for that. So the real crystal, if it exists, may have moments on Ce, and then a narrower gap or none, whatever the method's usual error."]}, "run_times": {"this_property": ["Our DFT code, r²SCAN+rVV10 single point with Bader charges (11 atoms, 108 k-points): 45 s on 16 vCPUs (Intel Xeon)."]}}